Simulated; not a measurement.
{"formula": "RuIrGa2", "space_group": "P4/mmm", "property": "plasma frequency and Fermi velocity", "method": {"name": "r²SCAN", "program": "The DFT code and BoltzTraP2 26.3.1", "known_error": "In our tests on 28 metals, its plasma frequencies missed the measured ones by 13% in the median and were mostly too high, most of all in the magnets Fe and FeSn, at 1.7 and 2.6 times the measured."}, "notes": ["BoltzTraP2 interpolated the bands from 336 irreducible k-points. The sums over the Fermi surface are at 300 K, without spin–orbit coupling. The plasma frequency is Drude's, unscreened. All electrons are taken to have one mean free path λ, which isn't calculated. Correlations that make electrons heavier are left out."], "structure": {"cell": {"a": 4.249, "c": 3.014}, "sites": [["Ru", "1a", 0, 0, 0], ["Ir", "1c", 0.5, 0.5, 0], ["Ga", "2e", 0, 0.5, 0.5]], "relaxed_in": "r²SCAN", "starting_structure": "a calculated one from the Open Quantum Materials Database"}, "values": {"plasma_frequency_eV": 6.52, "rms_fermi_velocity_1e5_m_per_s": 9.4, "resistivity_times_mean_free_path_1e-16_ohm_m2": 11.0, "lowest_plasma_frequency_eV": 6.47, "highest_plasma_frequency_eV": 6.54, "resistivity_times_mean_free_path_along_best_axis_1e-16_ohm_m2": 10.7, "resistivity_times_mean_free_path_along_worst_axis_1e-16_ohm_m2": 11.1}, "ground_state": {"method": "r²SCAN", "program": "dft", "energy_above_hull_meV_per_atom": 17, "magnetic_order": "none"}, "notes_on_the_results": {"notes": ["The plasma frequency is 6.54 eV in the ab plane and 6.47 along c, with a root mean square of 6.52. On their own k-mesh, these sums have 0.25 states per eV and atom at the Fermi level.", "The resistivity times λ is 11.1 × 10⁻¹⁶ Ω m² in the ab plane and 10.7 along c, with a harmonic mean of 11.0.", "The remaining notes are on the crystal's structure and ground state.", "The crystal lies 17 meV per atom above another structure of this formula, one from the Materials Project in space group Fm-3m."]}, "run_times": {"this_property": ["r²SCAN single point with band energies, 3 runs (4 atoms, 784 k-points): from 11 s (bands at 135 k-points) to 16 s (bands at 320 k-points) on 4 vCPUs (Intel Xeon), summing to 42 s.", "BoltzTraP2, band interpolation and Boltzmann transport, 2 runs (4 atoms, 4 bands): 8 s (135 irreducible k-points) and 8 s (336 irreducible k-points) on 4 vCPUs (AMD EPYC).", "Together these used 3.9 vCPU-minutes."]}}